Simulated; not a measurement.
{"formula": "Ru2TiGe", "space_group": "Fm-3m", "property": "relaxed structure and ground state", "method": {"name": "PBE0", "program": "dft", "in_general": "The crystal is relaxed with density functional theory in a plane-wave PAW code, using PBE0, a hybrid functional with a quarter of exact exchange, with spin. DFT starts from a learned potential's guess (PET-MAD or PET-OMat) where that lies near the starting structure, and from the starting structure too where the guess goes far. A few collinear magnetic orders are tried wherever a moment survives, and the relaxation keeps the starting symmetry unless such an order lowers it. All this is at 0 K, for perfectly ordered crystals, without zero-point energy, spin–orbit coupling, a Hubbard U or long-range dispersion forces. Here r²SCAN relaxes each crystal first and searches its magnetic orders. PBE0 then relaxes it again on a coarser k-mesh, and its energy is corrected to the usual mesh by the change that r²SCAN shows between the two. In HSE06, where we tested it, that leaves an error of about 2 meV per atom in an insulator, and up to 20 in a metal. Where both functionals give a crystal no moments and a gap of over 0.15 eV, and r²SCAN shows that the coarser mesh displaces its structure, that is corrected in the same way."}, "caution": "Some of these results are doubtful; see the notes after them.", "structure": {"cell": {"a": 6.014}, "sites": [["Ru", "8c", 0.25, 0.25, 0.25], ["Ti", "4a", 0, 0, 0], ["Ge", "4b", 0.5, 0.5, 0.5]], "relaxed_in": "PBE0", "starting_structure": "a calculated one from the Materials Cloud three-dimensional crystals database, as copied in the data set Massive Atomic Diversity", "before_relaxation": {"space_group": "Fm-3m", "cell": {"a": 6.007}, "sites": [["Ru", "8c", 0.25, 0.25, 0.25], ["Ti", "4a", 0, 0, 0], ["Ge", "4b", 0.5, 0.5, 0.5]]}}, "values": {"volume_Å3_per_atom": 13.59, "density_g_per_cm3": 9.85, "band_gap_eV": 1.29, "least_direct_gap_eV": 1.52, "magnetic_order": "none"}, "notes_on_the_results": {"notes": ["Relaxed Ru₂TiGe: space group Fm-3m, 4 atoms in the primitive cell, 13.59 Å³ per atom, 9.85 g/cm³", "Neighbours: Ru has 4 Ti at 2.60 Å, 4 Ge at 2.60 Å and 6 Ru at 3.01 Å. Ti has 8 Ru at 2.60 Å and 6 Ge at 3.01 Å. Ge has 8 Ru at 2.60 Å and 6 Ti at 3.01 Å.", "Formation energy: −1.031 eV per atom, from hcp Ru (space group P6_3/mmc), ω-Ti (space group P6/mmm; PBE0 puts this form 12 meV per atom lower than hcp Ti) and Ge (space group Fd-3m).", "Magnetism: no moments. No lower state with moments came from a search in r²SCAN, or from a start with high spins in PBE0.", "r²SCAN had relaxed the crystal to 13.77 Å³ per atom.", "Band gap (PBE0): 1.29 eV, indirect, from Γ to X. The least direct gap is 1.52 eV, at Γ. On this structure r²SCAN has no gap. PBE0 is meant for wide gaps. In our tests, those that it put under 5 eV were 0.5 eV too wide on average, though ZnO's and AgCl's were a little too narrow."], "on_the_method": {"caveats": ["On this structure r²SCAN has no gap. PBE0 is meant for wide gaps. In our tests, those that it put under 5 eV were 0.5 eV too wide on average, though ZnO's and AgCl's were a little too narrow."]}}, "run_times": {"this_calculation": ["r²SCAN single point, 7 runs (4 atoms): from 2 s (8×8×8 k-mesh, light settings) to 7 s (6×6×6 k-mesh, spin-polarised) on 4 vCPUs, summing to 32 s.", "r²SCAN relaxation, 2 runs (4 atoms, 4 steps): 7 s (9×9×9 k-mesh) and 14 s (16×16×16 k-mesh) on 4 vCPUs (Intel Xeon).", "PBE0 single point, 3 runs (4 atoms): from 12 s (7×7×7 k-mesh) to 24 s (432 k-points, spin-polarised) on 16 vCPUs, summing to 55 s.", "PBE0 single point (4 atoms, 432 k-points, spin-polarised): 52 s on 16 vCPUs (Intel Xeon).", "PBE0 relaxation (4 atoms, 432 k-points, 5 steps): 2.1 min on 16 vCPUs (Intel Xeon).", "r²SCAN single point with band energies, 3 runs (4 atoms, 9×9×9 k-mesh): from 3 s (bands at 5 k-points) to 6 s (bands at 413 k-points) on 4 vCPUs (AMD EPYC), summing to 13 s.", "PBE0 single point with band energies (4 atoms, 7×7×7 k-mesh, bands at 1 k-point): 10 s on 16 vCPUs (AMD EPYC).", "Together these used 69 vCPU-minutes."]}}